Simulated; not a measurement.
{"formula": "ZrNbGe", "space_group": "Pnma", "property": "optical response and colour of a metal", "method": {"name": "r²SCAN", "program": "dft", "known_error": "In our tests on 21 metals, its reflectance near 633 nm missed the measured one by 4 percentage points in the median, but by 19 to 28 in copper, TiN and AuAl₂, and in an earlier test by 38 in VN."}, "notes": ["The spectrum is that of independent particles, without local fields or spin–orbit coupling. The free electrons' damping isn't calculated, but taken as 0.1 eV. The transitions between bands are smeared by 0.1 eV, and their lifetimes, which would smooth peaks and dips, are left out.", "A reflectance is a flat surface's at normal incidence, and the colour is that of its mirror reflection in daylight. They and ε are means over polarisations. The film is free-standing and has that mean ε, and the sunlight is AM1.5G. The sphere is far smaller than the wavelength, and a value for a range is a mean over photon energy. The dip is the lowest clear local minimum from 390 to 750 nm, and its place is only rough.", "The lowest plasmon is taken as the first energy at which ε₁ rises through zero with an ε₂ under 2, or under 5 if that zero is sharp. The strongest peak of energy loss can lie far higher. Over 8 eV ε₁ often grazes zero, so the plasmon can be many eV wide, and another zero could have counted. Its energy hasn't been tested against measurement."], "values": {"unscreened_plasma_energy_of_free_electrons_eV": 3.0, "least_unscreened_plasma_energy_over_polarisations_eV": 2.5, "polarisation_of_plasmon_and_onset": "along b", "lowest_plasmon_eV": 18.54, "interband_onset_eV": null, "reflectance_percent": {"450 nm": 47, "550 nm": 51, "633 nm": 52, "650 nm": 53}, "permittivity_at_633_nm": {"ε1": 3.2, "ε2": 21}, "dip_in_reflectance": {"wavelength_nm": 400, "reflectance_percent": 45}, "interband_ε2": {"0.5 eV": 54, "0.75 eV": 46, "1 eV": 35, "1.25 eV": 32, "1.5 eV": 27, "2 eV": 21, "3 eV": 15, "5 eV": 8.6}, "colour_CIELAB": {"L*": 76, "a*": 0, "b*": 4, "C*": 4}, "sunlight_absorbed_by_an_opaque_piece_percent": 45, "daylight_through_a_10_nm_film_percent": 23, "width_of_hyperbolic_range_eV": 0.0, "absorption_of_a_small_sphere_in_water_um2_per_um3": {"400 to 700 nm": 13, "700 to 1350 nm": 4.6}, "mean_interband_ε2_from_800_to_2500_nm": 39}, "structure": {"cell": {"a": 7.061, "b": 3.669, "c": 8.615}, "sites": [["Zr", "4c", 0.05, 0.25, 0.1652], ["Nb", "4c", 0.1287, 0.25, 0.5575], ["Ge", "4c", 0.248, 0.25, 0.8585]], "relaxed_in": "r²SCAN", "starting_structure": "a calculated one, made by putting other elements into a structure from the Materials Project or the Crystallography Open Database and relaxing it with the learned potential PET-OMat"}, "ground_state": {"method": "r²SCAN", "program": "dft", "energy_above_hull_meV_per_atom": 14, "magnetic_order": "none"}, "notes_on_the_results": {"notes": ["The free electrons' plasma energy is 3.00 eV (2.5 along a, 3.8 along b and 2.5 along c). The plasmon is given for light polarised along b, where the crystal conducts best. That polarisation's ε₁ first rises through zero at 0.82 eV, but with an ε₂ of 31 that is too damped to count as a plasmon. The lowest zero that is sharp, or has little loss, is the plasmon at 18.54 eV.", "Up to 8 eV, the mean ε₂ of the transitions between bands has local peaks of 59 at 0.6 eV and 10 at 6.6 eV. For light polarised along b, the ε₂ of the transitions between bands is already over 1 at 0.3 eV, the lowest energy that is looked at, so no onset is given. A clear window, in which it stays under 1 just above the plasmon, is looked for only where the plasmon lies under 5 eV.", "The absorption of a small sphere of it in water has no strong, clear peak between 0.5 and 5 eV, but rises to 58 μm² per μm³ by 5 eV. The sphere's plasmon needs ε₁ near −3.5 and a small ε₂.", "From 5.04 eV to 6.79 eV, ε₁ is negative for one polarisation and positive for another, and that is the widest of several such stretches. But to count as hyperbolic it has to be larger in size than ε₂ in both, and no such range is 0.05 eV wide. Within that stretch it comes nearest at 5.61 eV, where ε is −0.76 + 7.5i along a, −1.5 + 7.9i along b and 1.3 + 7.0i along c.", "The remaining notes are on the crystal's structure and ground state.", "The crystal lies 14 meV per atom above another structure of this formula, one built by analogy with a form of ZrVGe, in space group I4/mmm."]}, "run_times": {"this_property": ["r²SCAN single point with independent-particle optics (12 atoms, 280 k-points, 140-point k-mesh for the optics, 186 bands, k·p interpolation between the k-points): 2.0 min on 4 vCPUs (AMD EPYC)."]}}